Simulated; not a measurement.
{"formula": "TiFeNiRh", "space_group": "Pmmm", "property": "magnetocrystalline anisotropy and orbital moments", "method": {"name": "r²SCAN with spin–orbit coupling, in the projected form, by second variation, summed by tetrahedra", "program": "dft", "known_error": "On 20 ferromagnetic metals in our tests, given their measured structures and orders, it had the measured easy direction for 16 and the anisotropy constant within a factor of two for 10, but another order can reverse its sign. r²SCAN has no unique form for spins that can tilt. On 60 random magnets with small cells, in the DFT code but with smearing, older PAW data and coarser k-meshes, the spin–orbit part in its multicollinear form, which we trust less, differed from the projected form's by a median of 21%, and had the other sign for 6. In the projected form, second variation came within 10% of self-consistent runs for 56 of the 58 of those that had both."}, "notes": ["The anisotropy field is 2K/M, the magnetic hardness is √(K/μ₀M²), and the bound on the energy product is for a coercivity as large as that field.", "The anisotropy is for 0 K, and includes the dipolar energy. We haven't tested the orbital moments against measurements.", "The remaining notes are on the crystal's structure and ground state.", "r²SCAN puts the magnetic metals Cr, Fe and Co too low in energy beside many of their compounds, so one that has been made can seem unstable, most of all where that element is among its competing phases.", "r²SCAN can give a metal moments that are too large, or that the real one lacks, and can choose the wrong order."], "caution": "Some of these results are doubtful; see the notes after them.", "values": {"anisotropy_constant_MJ_per_m3": 0.2, "anisotropy_energy_meV_per_magnetic_atom": 0.063, "easy_axis": "a", "hard_axis": "c", "direction_is_clear_of_the_k_point_error": true, "anisotropy_field_T": 0.8, "magnetic_hardness_parameter": 0.81, "bound_on_the_energy_product_kJ_per_m3": 76, "spin_magnetisation_T": 0.62, "orbital_moments_μB": {"spins along a": {"Ti": -0.009, "Fe": 0.061, "Ni": 0.022, "Rh": 0.02}, "spins along b": {"Ti": -0.007, "Fe": 0.056, "Ni": 0.024, "Rh": 0.022}}}, "structure": {"cell": {"a": 3.598, "b": 3.698, "c": 3.861}, "sites": [["Ti", "1a", 0, 0, 0], ["Fe", "1g", 0, 0.5, 0.5], ["Ni", "1d", 0.5, 0, 0.5], ["Rh", "1f", 0.5, 0.5, 0]], "relaxed_in": "r²SCAN", "starting_structure": "a calculated one from the Alexandria database"}, "ground_state": {"method": "r²SCAN", "program": "dft", "energy_above_hull_meV_per_atom": 60, "magnetic_order": "ferrimagnetic"}, "notes_on_the_results": {"notes": ["Spin–orbit coupling is added to the collinear state by second variation. In r²SCAN the spin moments within atomic spheres are Ti −0.51, Fe 2.82, Ni 0.43, Rh 0.31 μB. The magnetic atoms are taken to be those of Fe.", "The easiest direction is a. Spins along b cost 0.063 meV per magnetic atom more, and along c, the hardest, 0.184. The barrier between the first two is K = 0.197 MJ/m³, to within about 0.051 from the k-points and how they are summed.", "In meV per magnetic atom, the energy along b less that along a is made of +0.0316 from spin–orbit coupling in second variation with smearing, −0.0010 from removing the smearing and +0.0325 from the dipolar fields between the atoms (without a sample's shape). Half the change in each element's spin–orbit energy is Ti −0.0045, Fe +0.1134, Ni −0.0558, Rh −0.0202. That splits what two elements cause together equally between them, and would add up to the first part if second order were exact.", "Orbital moments are means over a site's atoms, projected on orthogonalised (Löwdin) atomic orbitals, in second variation, and positive where parallel to the atom's spin.", "The elements' parts nearly cancel, so second variation may be far off a self-consistent result.", "The dipolar part is summed over the spin density of the run without spin–orbit coupling. It leaves out each atom's field on itself, taking an atom to be all the points that lie nearest to it. With touching spheres as the atoms, it would be +0.0345 meV per magnetic atom, in place of +0.0325.", "In its projected form, r²SCAN sees the spin density only along the direction that is being tested, so a tilt of the spins away from that direction has no exchange field.", "The finest k-mesh has 5,488 points. The directions' energies are summed on it by tetrahedra, which have no smearing but converge more slowly with the k-mesh. The density, the spin and orbital moments and the elements' shares have a Gaussian smearing of 0.1 eV. The PAW data and the cutoff, of 561 eV, are the defaults of the DFT code."]}, "run_times": {"this_property": ["r²SCAN single point (4 atoms, 686 k-points, spin-polarised): 25 s on 4 vCPUs (Intel Xeon).", "NumPy and SciPy, dipolar sum over the spin density: 2 s on 4 vCPUs (Intel Xeon).", "r²SCAN single point with force-theorem magnetic anisotropy, continued from the converged state (4 atoms, 686 k-points, 5,488-point k-mesh for the non-self-consistent bands, spin-polarised): 3.1 min on 4 vCPUs (Intel Xeon).", "Together these used 14 vCPU-minutes."]}}